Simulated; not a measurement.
{"formula": "La2WO6", "space_group": "P2_12_12_1", "property": "dielectric response", "method": {"name": "r²SCAN perturbation theory, at 0 K", "program": "dft", "known_error": "In our tests against measurements, in r²SCAN, electronic permittivities under 5, in transition metals' compounds, were typically 10% off (4 crystals), and static ones from 20 to 40 were 16% off (20, mostly measured at room temperature)."}, "notes": ["The indices and the reflectance, at normal incidence, hold well below the gap and above the vibrations, and the polarisability is by Clausius and Mossotti's relation. A single permittivity is a mean over directions, and the single index and the reflectance follow from the mean electronic permittivity. The principal indices are listed lowest first, and the birefringence is their spread.", "Tensors have x along a and y in the plane of a and b, and a Born tensor is that of the atom at its site's listed position, with a row for each direction of the field. An element's sites are numbered in the structure's order.", "The listed frequencies are harmonic, at Γ and transverse, with each degenerate set given once. Stability away from Γ wasn't calculated.", "The static permittivity is for a cell that keeps its shape, so it leaves out any part from a piezoelectric strain.", "The values leave out spin–orbit coupling.", "The remaining notes are on the crystal's structure and ground state.", "In a wide-gap oxide of Ti, V, Nb, Ta, Mo or W, the gap in r²SCAN is typically 0 to 15% below the measured edge of absorption, by our tests."], "caution": "Some of these results are doubtful; see the notes after them.", "structure": {"cell": {"a": 7.517, "b": 10.39, "c": 12.809}, "sites": [["La", "4a", 0.02, 0.2229, 0.4131], ["La", "4a", 0.0676, 0.0844, 0.9154], ["La", "4a", 0.2367, 0.0476, 0.1739], ["La", "4a", 0.2387, 0.5544, 0.3657], ["W", "4a", 0.0353, 0.3778, 0.1308], ["W", "4a", 0.051, 0.7287, 0.819], ["O", "4a", 0.0011, 0.2928, 0.8162], ["O", "4a", 0.0227, 0.5576, 0.7701], ["O", "4a", 0.0256, 0.2033, 0.081], ["O", "4a", 0.0286, 0.9433, 0.0704], ["O", "4a", 0.0496, 0.5451, 0.2069], ["O", "4a", 0.0986, 0.9474, 0.4814], ["O", "4a", 0.1514, 0.2485, 0.6107], ["O", "4a", 0.1746, 0.6571, 0.9351], ["O", "4a", 0.1747, 0.3042, 0.2485], ["O", "4a", 0.1768, 0.8821, 0.8505], ["O", "4a", 0.1788, 0.8518, 0.2943], ["O", "4a", 0.2509, 0.5897, 0.5556]], "relaxed_in": "r²SCAN", "starting_structure": "a calculated one from the Materials Project"}, "values": {"static_permittivity": 35.1, "electronic_permittivity": 4.71, "ionic_permittivity": 30.3, "refractive_index": 2.17, "principal_refractive_indices": [2.167, 2.169, 2.176], "birefringence": 0.009, "reflectance_below_the_gap": 0.136, "electronic_polarisability_Å3_per_formula_unit": 16.5, "static_permittivity_tensor": [[29.6, 0, 0], [0, 47.5, 0], [0, 0, 28.0]], "electronic_permittivity_tensor": [[4.7, 0, 0], [0, 4.7, 0], [0, 0, 4.74]], "born_charges_e": [{"site": "La1", "mean": 4.42, "tensor": [[3.86, 0.08, -0.62], [0.11, 4.88, 0.21], [-0.8, -0.08, 4.52]]}, {"site": "La2", "mean": 4.53, "tensor": [[4.87, -0.34, -0.44], [-0.58, 3.94, 0.2], [-0.3, -0.09, 4.79]]}, {"site": "La3", "mean": 4.28, "tensor": [[4.45, 0.21, 0.38], [0.2, 4.24, 0.05], [0.31, 0.01, 4.15]]}, {"site": "La4", "mean": 4.39, "tensor": [[4.45, -0.01, 0.3], [-0.28, 4.39, 0.48], [-0.05, 0.26, 4.35]]}, {"site": "W1", "mean": 7.72, "tensor": [[7.92, -0.29, 0.03], [-0.61, 7.66, 0.18], [-0.17, -0.1, 7.57]]}, {"site": "W2", "mean": 6.36, "tensor": [[6.05, 0.5, 0.53], [0.42, 6.53, -0.15], [-0.18, -0.33, 6.49]]}, {"site": "O1", "mean": -2.54, "tensor": [[-2.05, -0.1, -0.88], [-0.11, -2.42, -0.7], [-0.59, -0.62, -3.15]]}, {"site": "O2", "mean": -2.52, "tensor": [[-2.15, -0.55, -0.57], [-0.36, -3.4, -0.32], [-0.44, -0.31, -2.01]]}, {"site": "O3", "mean": -2.86, "tensor": [[-1.76, -0.16, -0.15], [-0.01, -4.49, -0.88], [-0.02, -1.0, -2.33]]}, {"site": "O4", "mean": -2.87, "tensor": [[-2.57, -0.2, -0.13], [-0.5, -3.41, -0.01], [-0.04, 0.14, -2.63]]}, {"site": "O5", "mean": -2.73, "tensor": [[-1.83, 0.07, -0.31], [0.23, -3.62, -0.65], [-0.32, -0.68, -2.73]]}, {"site": "O6", "mean": -2.59, "tensor": [[-2.74, -0.43, -1.17], [-0.51, -1.82, -0.71], [-1.06, -0.69, -3.21]]}, {"site": "O7", "mean": -2.07, "tensor": [[-3.08, -0.14, 1.03], [-0.13, -1.0, 0.12], [1.02, 0.12, -2.14]]}, {"site": "O8", "mean": -2.58, "tensor": [[-2.26, 0.34, -0.3], [0.54, -2.28, 0.25], [-0.32, 0.38, -3.2]]}, {"site": "O9", "mean": -2.84, "tensor": [[-2.93, 0.68, -1.31], [0.59, -2.17, 0.74], [-1.22, 0.9, -3.42]]}, {"site": "O10", "mean": -2.62, "tensor": [[-2.15, -0.48, -0.04], [-0.73, -3.92, -0.38], [-0.02, -0.31, -1.8]]}, {"site": "O11", "mean": -2.58, "tensor": [[-3.72, 0.01, 0.79], [-0.1, -1.82, 0.22], [0.83, 0.1, -2.19]]}, {"site": "O12", "mean": -2.91, "tensor": [[-4.36, -0.46, -1.29], [-0.39, -1.3, -0.47], [-1.26, -0.43, -3.07]]}], "infrared_active_frequencies_cm-1": [39, 41, 51, 52, 52, 67, 69, 71, 76, 77, 77, 81, 84, 87, 93, 94, 97, 99, 100, 104, 105, 109, 112, 114, 117, 118, 121, 123, 124, 124, 125, 127, 135, 138, 140, 141, 142, 148, 149, 151, 158, 159, 159, 160, 162, 164, 167, 168, 168, 173, 179, 183, 192, 193, 195, 196, 198, 201, 202, 209, 215, 219, 219, 244, 244, 249, 253, 254, 256, 262, 262, 266, 274, 278, 281, 281, 288, 289, 294, 294, 296, 298, 300, 307, 310, 314, 328, 330, 331, 335, 335, 341, 343, 350, 351, 356, 367, 376, 379, 379, 388, 393, 395, 398, 401, 404, 405, 406, 411, 412, 414, 422, 425, 426, 447, 452, 457, 462, 473, 477, 478, 479, 486, 492, 495, 498, 510, 516, 542, 546, 558, 559, 562, 581, 585, 594, 594, 594, 603, 612, 619, 621, 621, 632, 639, 650, 668, 678, 681, 723, 758, 760, 760, 802, 803, 806, 869, 869, 872], "permittivity_that_each_adds": [0.59, 0.19, 0.01, 1.78, 3.25, 0.25, 0.16, 0.02, 0.02, 0.16, 0.34, 0.07, 0.44, 0.16, 0.83, 0.01, 0.05, 0.04, 0.29, 0.95, 0.22, 0.69, 0.17, 0.51, 0.03, 0.09, 0.02, 0.2, 0.39, 0.02, 0.07, 0.03, 0.93, 0.15, 0.0, 0.8, 0.05, 1.21, 0.0, 1.69, 0.0, 0.06, 0.0, 0.84, 1.08, 0.06, 0.01, 0.04, 0.04, 0.08, 0.16, 0.01, 0.1, 0.04, 0.11, 0.01, 0.01, 0.2, 0.03, 0.03, 0.04, 0.1, 0.54, 0.08, 0.52, 0.06, 0.19, 0.66, 0.21, 0.13, 0.01, 1.46, 1.06, 0.15, 1.15, 0.0, 0.03, 0.05, 0.06, 0.05, 0.18, 0.12, 0.15, 0.24, 0.17, 0.03, 0.1, 0.37, 0.03, 0.32, 0.0, 0.17, 0.0, 0.05, 0.0, 0.03, 0.25, 0.04, 0.0, 0.27, 0.0, 0.03, 0.03, 0.01, 0.02, 0.04, 0.02, 0.05, 0.03, 0.0, 0.01, 0.0, 0.04, 0.01, 0.02, 0.0, 0.0, 0.03, 0.01, 0.01, 0.01, 0.0, 0.02, 0.0, 0.0, 0.03, 0.06, 0.08, 0.12, 0.06, 0.01, 0.0, 0.06, 0.08, 0.03, 0.05, 0.03, 0.11, 0.14, 0.02, 0.06, 0.03, 0.0, 0.0, 0.01, 0.0, 0.0, 0.0, 0.05, 0.0, 0.01, 0.0, 0.02, 0.0, 0.0, 0.0, 0.01, 0.0, 0.02], "other_optical_frequencies_cm-1": [42, 56, 63, 69, 69, 79, 94, 102, 106, 114, 121, 128, 137, 147, 149, 152, 167, 171, 178, 207, 214, 221, 247, 247, 260, 277, 282, 290, 299, 309, 326, 341, 342, 363, 372, 385, 403, 405, 417, 437, 464, 479, 501, 519, 550, 557, 595, 603, 612, 619, 637, 759, 804, 871], "highest_polar_longitudinal_frequency_cm-1": 884}, "ground_state": {"method": "r²SCAN", "program": "dft", "energy_above_hull_meV_per_atom": 7, "magnetic_order": "none"}, "notes_on_the_results": {"notes": ["The k-mesh may be coarse for the vibrations. It wasn't refined further, since a small error in their forces would change the static permittivity by under 4%.", "Of the 30.3 that the ions add to the mean permittivity, 3.25 comes from the vibration at 52 cm⁻¹ (kinetic energy 57% La, 27% W and 17% O). The lowest vibration that adds 0.1 or more is at 39 cm⁻¹ (60% La and 30% O), and adds 0.59. The polar vibrations' mean frequency, weighted by what each adds and taken over inverse squares, is 93 cm⁻¹.", "The lowest optical vibration's kinetic energy is 60% La and 30% O, and the highest one's 97% O.", "The remaining notes are on the crystal's structure and ground state.", "The crystal lies 7 meV per atom above another structure of this formula, one from the Materials Project in space group P2_12_12_1 too but with its atoms arranged differently."]}, "run_times": {"this_property": ["r²SCAN DFPT Γ-point phonons, permittivity and Born charges with their ground state (72 atoms, 12 k-points, further k-points of its own for the field's response): 10 min on 16 vCPUs (AMD EPYC)."]}}